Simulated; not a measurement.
{"formula": "LiScSnF6", "space_group": "P312", "property": "refractive index and optical absorption", "method": {"name": "r²SCAN by independent particles, moved to HSE06's gap, without excitons, local fields, phonons or spin–orbit coupling", "program": "dft", "known_error": "In our tests on 54 crystals with direct gaps over 1.2 eV, it missed the refractive index measured below the gap by 3% on average, while Abbe numbers were about a quarter too high, and absorption near the edge was often only half the measured."}, "notes": ["The onsets rest on HSE06's gap, which is too narrow in such halides, and leave out excitons, which lower a real edge and so take back part of that error. In our tests on five, that gap lay from 1.5 eV under the measured edge of absorption to 0.3 above it.", "The remaining notes are on the crystal's structure and ground state.", "The gap of a halide in r²SCAN is typically 25 to 35% too narrow, by our tests."], "caution": "Some of these results are doubtful; see the notes after them.", "structure": {"cell": {"a": 5.293, "c": 5.182}, "sites": [["Li", "1a", 0, 0, 0], ["Sc", "1c", "1/3", "2/3", 0], ["Sn", "1f", "2/3", "1/3", 0.5], ["F", "6l", 0.0303, 0.3359, 0.7851]], "relaxed_in": "r²SCAN", "starting_structure": "a calculated one from the Alexandria database"}, "values": {"refractive_index_at_long_wavelengths": 1.64, "electronic_permittivity": 2.68, "refractive_index_at_589_nm": 1.66, "birefringence_at_long_wavelengths": 0.002, "birefringence_at_589_nm": 0.001, "abbe_number": 33, "onset_of_direct_absorption_at_1_per_μm_eV": 5.84, "onset_above_band_gap_eV": 0.16, "onset_of_direct_absorption_at_10_per_μm_eV": 5.85, "direct_absorption_at_589_nm_per_μm": 0, "efficiency_of_an_ideal_solar_cell_0.5_μm_thick_by_direct_absorption_percent": 0.0}, "ground_state": {"method": "r²SCAN", "program": "dft", "energy_above_hull_meV_per_atom": 60, "magnetic_order": "none"}, "notes_on_the_results": {"notes": ["Every transition is moved up by 0.92 eV, which makes the least direct gap 5.84 eV, as in HSE06. The band gap in HSE06 is 5.68 eV, and without phonons nothing is absorbed between the two.", "The transition across r²SCAN's least direct gap, at M, is allowed: its Kane energy 2|p|²/m is 1.95 eV, as a mean over polarisations (2.9 across c and 0.00 along c).", "Some polarisation reaches 1 per μm at 5.84 eV, and at 5.93 eV all of them do, a spread of 0.09 eV. By axis, it is first reached at 5.84 eV across c and 5.93 eV along c.", "Up to 13 eV, the mean ε₂, smoothed by 0.1 eV, has peaks of 4.3 at 6.3 eV, 3.7 at 7.1 eV, 4.0 at 9.4 eV and 1.9 at 11.6 eV.", "Spin–orbit coupling, which is left out, narrows the least direct gap by 0.06 eV, and may move the onsets by as much."]}, "run_times": {"this_property": ["HSE06 single point with band energies (9 atoms, 4×4×4 k-mesh, bands at 2 k-points): 28 s on 16 vCPUs (Intel Xeon).", "r²SCAN single point with independent-particle optics (9 atoms, 150 k-points, 68 bands, k·p interpolation between the k-points): 41 s on 4 vCPUs (Intel Xeon).", "r²SCAN single point with independent-particle optics (9 atoms, 150 k-points, 1 k-point for the optics, 23 empty bands): 12 s on 4 vCPUs (Intel Xeon).", "Together these used 11 vCPU-minutes."]}}